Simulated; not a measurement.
{"formula": "Cu2ZnSiS4", "space_group": "Pmn2_1", "property": "barrier to an ion's migration", "of": {"ion": "Cu", "charge": 1, "mechanism": "vacancy", "path": "the easiest"}, "method": {"name": "HSE06 in a supercell, on paths from nudged elastic bands in the learned potential PET-MAD", "program": "The DFT code, with UPET 0.3.1 and ASE 3.30 for the paths", "known_error": "In our tests on 21 barriers of charged defects in insulators, nearly all of them vacancies, HSE06 missed the measured one by 0.16 eV on average and was too low in 17, where r²SCAN missed by 0.13 eV."}, "notes": ["The barrier is the least energy, above the lowest form of one isolated vacancy, at which the hops that were found join into an endless path. The energy to make the vacancy, its binding to other defects, and zero-point motion are left out.", "The supercell has 64 atoms and repeats every 11.5 Å, with the crystal's lattice held. The vacancy is made by removing Cu⁺, against a uniform background charge, so no polaron goes with it. The lattice is r²SCAN's, and HSE06's own could give another barrier. The potential has no notion of charge, so its own energies may be those of another charge.", "The potential's own values and the size corrections come from structures that the learned potential PET-MAD relaxed and DFT didn't. The potential was trained on r²SCAN, and has no notion of charge.", "Each energy has its own size correction, for the strain between the defect and its periodic copies, which the potential finds in a cell of 256 atoms.", "HSE06 samples the supercell's whole zone with one special k-point.", "Fixed settings of the search for hops, unless a run says otherwise: BFGS relaxes the defect's forms to 0.015 eV/Å or for 150 steps, whichever comes first. A band starts with 5 to 9 images between its ends, and has springs of 1 eV/Å² and the improved tangent. FIRE moves it to 0.3 eV/Å or for 25 steps, and then, with its top image climbing and looser limits for the others, to 0.04 eV/Å or for 80 steps. A band that passes a resting place is split there. A top image that hasn't settled is then moved on its own, by BFGS. A hop is given up if its ends relax to other places, if over 0.12 eV/Å is left on its top image, or if an atom jumps over 2.2 Å between images. In a larger cell BFGS relaxes each form and saddle to 0.01 eV/Å or for 110 steps, with a saddle kept from moving along its band. Any band still running 120 minutes into the search is stopped, and so is any relaxation at 180 minutes.", "Fixed settings of DFT's correction of a hop: it takes up to 10 quasi-Newton steps, which start from the potential's force constants and move no atom over 0.2 Å. They end once the next is predicted to change the energy by under 0.02 eV, or 0.06 after the last that is allowed, and that change is added. A saddle whose first forces reach 0.15 eV/Å (rms) is also tested by a step off it, if any step is left. HSE06 takes its own such steps after the semilocal functional's, from that one's geometry and force constants wherever it has settled the cell.", "The remaining notes are on the crystal's structure and ground state.", "r²SCAN puts Cu's and Ag's filled d levels too high, so such a compound's gap is typically 0.6 to 1.1 eV too narrow, and can close."], "structure": {"cell": {"a": 7.311, "b": 6.411, "c": 6.116}, "sites": [["Cu", "4b", 0.248, 0.1718, 0], ["Zn", "2a", 0, 0.3482, 0.4907], ["Si", "2a", 0, 0.6703, 0.9897], ["S", "2a", 0, 0.3554, 0.8739], ["S", "2a", 0, 0.6803, 0.3405], ["S", "4b", 0.2371, 0.8341, 0.8712]], "relaxed_in": "r²SCAN", "starting_structure": "a measured one from the Crystallography Open Database"}, "values": {"barrier_eV": 0.88, "path_crosses_the_crystal": "along c", "hops_calculated_in_DFT": [{"between": "two Cu sites", "length_Å": 3.77, "saddle_above_the_lowest_form_eV": 0.88}, {"between": "two Cu sites", "length_Å": 3.69, "direction": "along a", "saddle_above_the_lowest_form_eV": 0.91}, {"between": "two Cu sites", "length_Å": 3.63, "direction": "along a", "saddle_above_the_lowest_form_eV": 0.94}], "neighbours_of_the_moving_ion": {"at_the_limiting_saddle": "2 S at 2.13 to 2.19 Å, 2 more S at 2.54 to 2.86 Å and 1 Si at 2.88 Å", "nearest_other_atom_there": "Zn at 2.95 Å", "nearest_S_there_had_they_not_moved": "1.85 to 2.03 Å", "nearest_S_when_it_is_on_its_lattice_site": "4 at 2.27 to 2.30 Å"}, "size_correction_in_the_barrier_eV": -0.02, "by_the_learned_potential_alone": {"barrier_eV": 0.82, "energies_along_the_limiting_hop_without_size_correction_eV": [0.0, 0.18, 0.42, 0.58, 0.77, 0.84, 0.6, 0.19, 0.0], "limiting_hop_bows_by_Å": 0.7}}, "ground_state": {"method": "r²SCAN", "program": "dft", "energy_above_hull_meV_per_atom": 0, "magnetic_order": "none"}, "notes_on_the_results": {"notes": ["For comparison, r²SCAN by the DFT code puts the limiting saddle 0.91 eV above the same form of the vacancy, with the same correction for the cell's size, where HSE06 has 0.88. The semilocal functional's forces were already small for the vacancy and the saddle, which it left as the potential had relaxed them.", "On the vacancy as the potential had relaxed it, HSE06 found forces of 0.22 eV/Å (rms), and took 1 step, which moved atoms by up to 0.04 Å. On the saddle as the potential had relaxed it, HSE06 found forces of 0.22 eV/Å (rms), and took 1 step, which moved atoms by up to 0.16 Å.", "HSE06's barrier was sought only for the easiest path. In the semilocal functional, the easiest path takes 0.91 eV, and joining hops into one network in all three directions takes 1.33 eV, by a calculation that rests partly on structures which only the potential relaxed.", "In the supercell the potential has 0.84 eV for the saddle that limits its own easiest path, and on the same structures, with no atom moved, a second potential, PET-OMat, has 0.86 eV.", "The search follows a limited number of forms and hops, and can miss a lower path. Of 7 candidate hops, all were followed to a saddle."]}, "run_times": {"this_property": ["HSE06 single point, 12 runs: from 32 s (16 atoms, 3×3×3 k-mesh) to 3.1 min (63 atoms, 1 k-point, charged cell) on 16 vCPUs, summing to 23 min.", "r²SCAN single point, 5 runs: from 14 s (16 atoms, 3×3×3 k-mesh) to 75 s (63 atoms, 1 k-point, charged cell) on 4 vCPUs (AMD EPYC), summing to 4.3 min.", "The learned potential PET-MAD, relaxations and nudged elastic bands for a vacancy's hops (63 atoms, at least 7 paths, minima and saddles relaxed again with 255 atoms): 3.5 min on 16 vCPUs (AMD EPYC).", "The learned potential PET-MAD, finite-difference Hessian to precondition DFT's steps, 4 runs (63 atoms): 40 to 48 s each on 4 vCPUs (Intel Xeon), summing to 3.0 min.", "Together these used 7.7 vCPU-hours."]}}